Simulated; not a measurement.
{"material": "amorphous Ta₅₈Nb₃₄Ti₈ oxide", "family": "optical oxide films and glasses", "design": {"base": "Ta", "second": "Ti", "second_percent": 8, "third": "Nb", "third_percent": 34, "fourth": null, "fourth_percent": 0}, "nominal_atomic_percent": {"Nb": 9.83, "O": 71.1, "Ta": 16.76, "Ti": 2.31}, "method": "The learned potential PET-MAD-S 1.6 cooled 6 melts of about 99 atoms (starting temperature 3800 to 4500 K) at 85 to 98 K/ps, with its pressure corrected to DFT's, to 45% of their starting temperature, and then to 300 K in a few ps. r²SCAN+rVV10 then relaxed each glass's atoms and volume at 0 K. Springs kept the hot anions from pairing. So fast a quench leaves more disorder than a real glass has, and the composition may really crystallise or unmix. VASP then calculated the cells in r²SCAN+rVV10 at one k-point, without spin. A cell counts as relaxed if no force is over 0.15 eV/Å. A learned potential proposes how the ions follow a strain or a field, and directions in which it slides are pinned. That can leave one cell's modulus a fifth too high. The moduli are Voigt's averages, an upper bound. Neighbours are counted within 1.32 times the cation's usual distance to its three nearest anions, and their means are over the cations. The mean bond length averages each kind of bond's median. The formation energy is from the elements' crystals and molecules, whose runs had their own cutoff and k-meshes, with no correction. The electrons' responses are plain r²SCAN's. The spectrum is of independent electrons on a finer mesh, with the empty bands raised by HSE06's shift. Tauc's line is fitted where α is 30,000 to 200,000 per cm, and no gap is given where it ends well below the cells' lowest transitions. The index is at 633 nm, from ε∞ in a finite field, with that spectrum's dispersion.", "check_against_measurements": {"summary": "Against measurements on dense films and bulk glasses of oxides and oxynitrides, this method's mean error, and its root-mean-square error in a change, were: density 1% low and 5% (45 cases); Young's modulus 18% low and 21% (29 cases); index 1% high and 3% (34 cases); dielectric constant κ 3% low and 37% (76 cases); Tauc gap 13% low and 23% (31 cases, and 1 with no value). Over amorphous materials of all sorts, they were 1% high and 2% for 50 bond lengths, and 1% high and 13% for 53 coordination numbers. No formation energy or thermal conductivity was compared.", "properties": {"density": {"bar": "met", "least_change_taken_as_resolved": "12%"}, "Young's modulus": {"bar": "missed, with an error in a change of 21% (23% among films), against a bar of 11% and 64% for predicting no change", "least_change_taken_as_resolved": "26%"}, "refractive index": {"bar": "missed, with an error in a change of 4.1% among films, against a bar of 3.5% and 19% for predicting no change", "least_change_taken_as_resolved": "7%"}, "dielectric constant κ": {"bar": "missed, with an error in a change of 37% (45% among films), against a bar of 15% and 90% for predicting no change", "least_change_taken_as_resolved": "57%"}, "Tauc gap": {"bar": "missed, with an error in a change of 23%, against a bar of 9% and 39% for predicting no change", "least_change_taken_as_resolved": "26%"}, "mean bond length": {"bar": "missed, with an error in a change of 2.7% among films, against a bar of 2% and 22% for predicting no change", "least_change_taken_as_resolved": "4%"}, "mean coordination number": {"bar": "missed, with an error in a change of 13% (15% among films), against a bar of 10% and 69% for predicting no change", "least_change_taken_as_resolved": "17%"}}}, "density_g_per_cm3": {"mean": 6.067, "standard_error": 0.091, "cells": 6}, "youngs_modulus_gpa": {"mean": 81.947, "standard_error": 6.613, "cells": 6}, "refractive_index": {"mean": 2.133, "standard_error": 0.016, "cells": 4}, "static_dielectric_constant": {"mean": 21.433, "standard_error": 0.249, "cells": 4}, "tauc_gap_ev": {"mean": 4.265, "standard_error": 0.057, "cells": 4}, "mean_coordination": {"mean": 5.576, "standard_error": 0.088, "cells": 6}, "mean_bond_length_angstrom": {"mean": 1.952, "standard_error": 0.007, "cells": 6}, "formation_energy_ev_per_atom": {"mean": -2.967, "standard_error": 0.005, "cells": 6}, "reuss_lower_bound_on_youngs_modulus_gpa": 71.925, "neighbours": {"Nb": {"O": {"number": 5.603, "median_distance_angstrom": 1.951}}, "O": {"Nb": {"number": 0.768, "median_distance_angstrom": 1.951}, "Ta": {"number": 1.329, "median_distance_angstrom": 1.953}, "Ti": {"number": 0.17, "median_distance_angstrom": 1.942}}, "Ta": {"O": {"number": 5.62, "median_distance_angstrom": 1.953}}, "Ti": {"O": {"number": 5.143, "median_distance_angstrom": 1.942}}}, "spectrum": {"note": "Near and below the gap it includes the defect states that so fast a quench leaves.", "photon_energy_ev": [3.3, 3.8, 4.3, 4.8, 5.3, 5.8, 6.3, 6.8, 7.3], "epsilon_2": [0.0, 0.0, 0.04, 0.779, 2.927, 4.759, 5.505, 5.585, 5.221]}, "notes_on_the_results": {"remarks": ["HSE06's highest filled and lowest empty levels at Γ, which may be a defect's, lie 4.31, 4.28, 4.21, 4.26 eV apart in the cells. It puts the six levels on each side of the gap 1.09 eV further apart, on average, than r²SCAN does.", "Tauc's line is fitted to the cells' mean r²SCAN spectrum of independent electrons, raised by that much, where α is 30,000 to 200,000 cm⁻¹. α first reaches 10,000 cm⁻¹ at 4.45 eV and 100,000 cm⁻¹ at 4.95 eV.", "The cells' own indices are 2.104, 2.176, 2.129, 2.122, and those cells' mean density is 6.011 g/cm³."]}, "run_times": ["melt and quench on the learned potential PET-MAD-S 1.6 (with VASP's single points, to correct its pressure), 6 runs (97 to 104 atoms): 3,975 to 5,383 s each on 4 vCPUs (Intel Xeon).", "r²SCAN+rVV10 relaxation in VASP, 6 runs (97 to 104 atoms): 926 to 2,372 s each on 16 vCPUs (AMD EPYC, Intel Xeon).", "r²SCAN response to a field in VASP, 4 runs (97 to 104 atoms): 1,418 to 3,994 s each on 16 vCPUs (AMD EPYC, Intel Xeon).", "r²SCAN response to a field in VASP (again, by damped steps, as the Born charges had missed their sum rule), 3 runs (97 to 104 atoms): 3,453 to 7,406 s each on 16 vCPUs (AMD EPYC, Intel Xeon).", "r²SCAN+rVV10 force constants in VASP, 4 runs (97 to 104 atoms): 690 to 1,052 s each on 16 vCPUs (AMD EPYC, Intel Xeon).", "r²SCAN+rVV10 elastic constants in VASP, 6 runs (97 to 104 atoms): 886 to 2,467 s each on 16 vCPUs (AMD EPYC, Intel Xeon).", "HSE06 levels in VASP, 4 runs (97 to 104 atoms): 327 to 375 s each on 16 vCPUs (AMD EPYC, Intel Xeon).", "r²SCAN optical spectrum in VASP, 4 runs (97 to 104 atoms): 496 to 1,027 s each on 16 vCPUs (AMD EPYC, Intel Xeon)."]}